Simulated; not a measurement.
{"formula": "Ag2BiSbTe4", "space_group": "I-4m2", "property": "Mössbauer parameters", "of": {"nucleus": "121Sb"}, "method": {"name": "r²SCAN+rVV10", "program": "dft", "known_error": "In our tests its isomer shifts missed 16 measured ones by 0.5 mm/s on average, and its quadrupole couplings missed 83 measured ones of various elements, three of them Sb's, by 10% in the median."}, "notes": ["The parameters are for atoms at rest. Velocities are for the γ ray of 37.13 keV. The coupling is eQVzz, for the ground level's tabulated quadrupole moment Q of −543 mb (Stone, IAEA, INDC(NDS)-0833, 2021).", "The isomer shift is against InSb, from the density at the nucleus by a straight line that is fitted to the measured shifts of 16 sites. In our tests that line put InSb itself at +0.47 mm/s, and not at zero. How well it ranks similar crystals hasn't been tested.", "Spin–orbit coupling is left out, which can move the gradients at and beside Bi, Sb and Te. In our tests it moved some heavy elements' by next to nothing, and Bi's in Bi₂Se₃ by over half.", "The remaining notes are on the crystal's structure and ground state.", "r²SCAN+rVV10 puts Cu's and Ag's filled d levels too high, so such a compound's gap is typically 0.6 to 1.1 eV too narrow, and can close."], "structure": {"cell": {"a": 6.103, "c": 12.244}, "sites": [["Ag", "2a", 0, 0, 0], ["Ag", "2c", 0, 0.5, 0.25], ["Bi", "2b", 0, 0, 0.5], ["Sb", "2d", 0, 0.5, 0.75], ["Te", "4e", 0, 0, 0.2442], ["Te", "4f", 0, 0.5, 0.0007]], "relaxed_in": "r²SCAN+rVV10", "starting_structure": "a calculated one from the Alexandria database"}, "values": {"sites": {"Sb": {"isomer_shift_mm_per_s": -4.81, "quadrupole_coupling_mm_per_s": -2.86, "Vzz_1e21_V_per_m2": 6.53, "asymmetry": 0, "Vzz_axis": "along c (towards a neighbouring Te)"}}}, "ground_state": {"method": "r²SCAN+rVV10", "program": "dft", "energy_above_hull_meV_per_atom": 57, "magnetic_order": "none"}, "notes_on_the_results": {"notes": ["By Löwdin's projections, Sb's valence shell holds 1.87 s and 2.85 p electrons, of which the p orbital along the axis of Vzz holds 0.92 electrons, and the two across it 0.97 each on average. These counts move charge from anions to cations, so they compare only between sites with like neighbours, and to about 0.03 electron. In our tests an imbalance of under 0.2 electron followed the gradient poorly. In a few test crystals an s electron was worth about −19 mm/s of shift, and a p electron +1."]}, "run_times": {"this_property": ["r²SCAN+rVV10 single point with electric field gradients, 2 runs (8 atoms): 20 s (2,025 k-points) and 28 s (864 k-points) on 16 vCPUs.", "r²SCAN+rVV10 single point (8 atoms, 392 k-points): 49 s on 4 vCPUs (Intel Xeon).", "Together these used 16 vCPU-minutes."]}}